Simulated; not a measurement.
{"formula": "LaGaO3", "space_group": "Pnma", "property": "point defect", "of": {"defect": "Si on Ga's site"}, "method": {"name": "r²SCAN supercell at one k-point, searched from several starting structures in PBEsol, corrected for its size, and set against HSE06's band edges", "program": "VASP 6.6.1, with our DFT code for the band edges and the permittivity, and pydefect 0.10.1 for the correction", "known_error": "Twenty donors' levels were 0.15 eV from measured ones on average, but the seven deeper than 0.1 eV were 0.4 off and the worst 1.4; formation energies were 0.5 eV off for Schottky and Frenkel pairs, nearly all in halides, and a like calculation of neutral oxygen vacancies was 0.8 eV off."}, "notes": ["Charges from +1 to −1 were calculated, in a supercell of 80 atoms whose images lie 11.0 Å apart. There, at one mean-value k-point, away from Γ, VASP relaxed seven defect structures with PBEsol, and then, with r²SCAN, the best at each charge that the defect held. A relaxation stops, often at its first step in the second functional, once it is predicted to gain under 4 meV more in the first or 8 meV in the second, and that gain is counted. One that runs out of steps may have up to 50 meV left. The size correction (after Kumagai and Oba) uses a static permittivity of 25 to 31 by axis.", "The remaining notes are on the crystal's structure and ground state.", "The gap in r²SCAN is typically 20 to 30% too narrow, by our tests."], "caution": "Some of these results are doubtful; see the notes after them.", "values": {"host_band_gap_eV": 5.42, "stable_charges": [1, 0], "further_charges_may_be_stable": true, "transition_levels": [{"charges": "+1/0", "above_valence_band_eV": 5.41, "below_conduction_band_eV": 0.01, "kind": "shallow donor"}], "formation_energy_with_fermi_level_at_valence_band_top_eV": {"+1": -2.25, "0": 3.15}, "formation_energy_with_fermi_level_in_mid_gap_eV": 0.46, "growth_for_these_energies": {"favours_the_defect": "most", "chemical_potentials_from_elements_at_0_K_eV": {"Si": -2.87, "Ga": -0.16}, "in_equilibrium_with": ["solid GaO from our own calculations", "solid La₂SiO₅ from the Materials Project"]}}, "structure": {"cell": {"a": 5.501, "b": 7.782, "c": 5.523}, "sites": [["La", "4c", 0.0203, 0.25, 0.4947], ["Ga", "4a", 0, 0, 0], ["O", "4c", -0.0086, 0.25, 0.9307], ["O", "8d", 0.2262, 0.5371, 0.7267]], "relaxed_in": "r²SCAN", "starting_structure": "a measured one from the Crystallography Open Database"}, "ground_state": {"method": "r²SCAN", "program": "our DFT code", "energy_above_hull_meV_per_atom": 0, "magnetic_order": "none"}, "notes_on_the_results": {"notes": ["Aligned by the mean electrostatic potential, HSE06's valence-band top lies 0.76 eV below r²SCAN's, and its conduction-band bottom 0.27 eV above r²SCAN's, whose gap is 4.38 eV with the supercell's settings. Unless it is said below, a deep level stays put while those edges move, so its depth changes by that edge's shift.", "The level (+1/0) is shallow: no deeper state of its electron was found by a search that began in PBEsol, and a hydrogen-like model with a calculated band mass of 0.47 free-electron masses binds it by under 0.01 eV.", "At a charge of +1, it has 6 O at 1.83 Å, where Ga had 6 O at 1.98 Å.", "At a charge of −1 the extra electrons spread widely from each of the search's usual starting structures that settled in PBEsol, whose conduction band lies too low. So three distorted starting structures were relaxed again at a k-point where that band lies 0.60 eV higher. None gave a settled structure with those electrons localised in the gap. A DX centre isn't ruled out.", "O₂ is taken as no richer than at 1000 K and 1 bar, and all else is at 0 K. With the Fermi level less than 2.25 eV above the valence-band top its energy is below zero, so it would form until it had pushed the Fermi level back.", "Only the nearest neighbours are listed, so longer bonds may be left out. HSE06 often makes so wide a gap too narrow, by a few tenths of an eV or, in the widest, by over 2 eV, so levels may lie further from one edge or both than is given, and one just inside the true gap may be missed. The edges' error also passes into the formation energies of charged states, and of those with a shallow or localised carrier."]}, "run_times": {"this_property": ["Our DFT code, r²SCAN single point (20 atoms, 36 k-points): 8 s on 4 vCPUs (AMD EPYC).", "Our DFT code, HSE06 single point with band energies (20 atoms, 24 k-points, bands at 4 k-points): 86 s on 16 vCPUs (AMD EPYC).", "Our DFT code, r²SCAN single point with band energies (20 atoms, 72 k-points, bands at 4 k-points): 15 s on 4 vCPUs (AMD EPYC).", "Our DFT code, r²SCAN DFPT Γ-point phonons, permittivity and Born charges with their ground state (20 atoms, 36 k-points, further k-points of its own for the field's response): 46 s on 16 vCPUs (AMD EPYC).", "pydefect, finite-size charge corrections, 9 runs: 2 to 3 s each on 4 vCPUs (Intel Xeon), summing to 19 s.", "Its runs, timed or not, include those on the perfect crystal, and any on an element, but not those behind its hull of competing phases."]}}